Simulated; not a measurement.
{"formula": "FrBi(SO4)2", "space_group": "R-3", "property": "refractive index and optical absorption", "method": {"name": "r²SCAN by independent particles, moved to HSE06's gap, without excitons, local fields, phonons or spin–orbit coupling", "program": "dft", "known_error": "In our tests on 54 crystals with direct gaps over 1.2 eV, it missed the refractive index measured below the gap by 3% on average, while Abbe numbers were about a quarter too high, and absorption near the edge was often only half the measured."}, "notes": ["If p, d or f levels of Bi form a band edge, spin–orbit coupling mixes them, which can shrink the spread between polarisations.", "The onsets share the error of HSE06's gap. In our tests on 56 compounds of Tl, Pb or Bi, HSE06 without spin–orbit coupling missed the measured gap by 0.5 eV on average, and was usually too wide.", "Coordinates of k are in the reciprocal axes of the conventional cell.", "The remaining notes are on the crystal's structure and ground state.", "Nearly all the compounds of Fr from which the hull is built are copies of like elements' compounds, so a missing competing phase is likelier than usual.", "With spin–orbit coupling a gap in r²SCAN is usually too narrow, so it needn't be nearer the real one than the gap without."], "caution": "Some of these results are doubtful; see the notes after them.", "values": {"refractive_index_at_long_wavelengths": 1.7, "electronic_permittivity": 2.9, "refractive_index_at_589_nm": 1.73, "refractive_index_at_589_nm_by_polarisation": {"across c": 1.72, "along c": 1.73}, "birefringence_at_long_wavelengths": 0.011, "birefringence_at_589_nm": 0.012, "abbe_number": 42, "onset_of_direct_absorption_at_1_per_μm_eV": 5.96, "onset_above_band_gap_eV": 0.04, "onset_of_direct_absorption_at_10_per_μm_eV": 6.09, "direct_absorption_at_589_nm_per_μm": 0, "efficiency_of_an_ideal_solar_cell_0.5_μm_thick_by_direct_absorption_percent": 0.0}, "structure": {"cell": {"a": 5.191, "c": 27.11}, "sites": [["Fr", "3a", 0, 0, 0], ["Bi", "3b", 0, 0, 0.5], ["S", "6c", 0, 0, 0.2371], ["O", "6c", 0, 0, 0.2906], ["O", "18f", 0.003, 0.2715, 0.218]], "relaxed_in": "r²SCAN", "starting_structure": "a guess, made by putting other elements into another crystal's structure, with its cell estimated from like compounds, by learned potentials and a fit to DFT's volumes"}, "ground_state": {"method": "r²SCAN", "program": "dft", "energy_above_hull_meV_per_atom": 0, "magnetic_order": "none"}, "notes_on_the_results": {"notes": ["Every transition is moved up by 0.87 eV, which makes the least direct gap 5.94 eV, as in HSE06. That is also its band gap, to within 0.02 eV.", "The transition across r²SCAN's least direct gap, at the zone-boundary point k = (0, 0, 1.5), is allowed: its Kane energy 2|p|²/m is 1.29 eV, as a mean over polarisations (0.00 across c and 3.9 along c).", "Some polarisation reaches 1 per μm at 5.94 eV, and at 6.05 eV all of them do, a spread of 0.12 eV. By axis, it is first reached at 6.05 eV across c and 5.94 eV along c.", "Up to 13 eV, the mean ε₂, smoothed by 0.1 eV, has 6 peaks, of which the lowest in energy and the most prominent are 3.9 at 6.3 eV, 3.6 at 6.8 eV, 1.6 at 7.5 eV and 4.4 at 8.5 eV.", "Spin–orbit coupling, which is left out, narrows the least direct gap by 1.32 eV, and may move the onsets by as much.", "The remaining notes are on the crystal's structure and ground state.", "Without spin–orbit coupling, a wide gap in r²SCAN of an oxide of Bi is typically within about 10% of the measured edge of absorption."]}, "run_times": {"this_property": ["HSE06 single point with band energies (12 atoms, 32 k-points, bands at 1 k-point): 9 s on 16 vCPUs (Intel Xeon).", "r²SCAN single point with independent-particle optics, 2 runs (12 atoms, 98 k-points): 25 s (1 k-point for the optics, 26 empty bands) and 3.9 min (43 empty bands, k·p interpolation between the k-points) on 4 vCPUs (Intel Xeon).", "Together these used 20 vCPU-minutes."]}}